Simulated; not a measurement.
{"property": "core-level binding energies and their shifts (XPS)", "molecule": "aniline", "molecule_name": "aniline", "structure_from": "One conformer of a single free molecule, which r²SCAN+rVV10 in our DFT code relaxed from the learned potential OrbMol's. Some such vapours are largely dimers, and some of these compounds may never have been made.", "series": ["Core levels of ammonia and the primary amines, RNH2, as free molecules, changing the group R", "Core levels of substituted benzenes, as free molecules, changing the substituent"], "definition": "A binding energy is the energy that takes one electron out of that atom's core shell, with the other electrons relaxed and the nuclei held, as in the main line of an X-ray photoelectron spectrum (XPS). It counts from the vacuum level. A shift is this line less the other, so that a positive one is a higher binding energy. Its initial-state part is the change in the depth of the shell's Kohn–Sham level without a hole, and its final-state part is the rest, which is negative where the hole is better screened. Satellites, multiplets and vibrations are left out.", "method": "Plane-wave PAW DFT in VASP 6.6.1, in r²SCAN, HSE06, RPBE and PBEsol, all on that one structure, with a cutoff of 450 eV, real-space projectors, Gaussian smearing of 0.05 eV and a cube 16 Å wide, with the Coulomb kernel cut off. The PAW files are N_GW, C and H. Each energy is the difference of two self-consistent total energies, with and without the hole (ΔSCF). The hole is spherical and has no spin, and the rest of the core is frozen. The runs have no spin. The electron leaves the molecule. With a hole the bands' fillings are held, with few or no empty bands, so VASP's warnings of too few bands and of their order are expected. The energy is minimised until a step gains under 3 meV, or for at most 40 steps (twice, if those still gain over 30), in PBEsol from the ground state's orbitals, and then in each other functional from the last one's. That aims at the state which grows out of the ground state, though where the hole pulls an empty level down, electrons can drift into it. Charges are Bader's, from critic2, and count the hole's own. They're only a rough guide to a shift, since a hole makes its atom's basin swell, and the border between two atoms of one element moves easily.", "scale": "The calculation gives only differences, so each functional is made to match one measured line of each element, which no shift depends on: N 1s at 405.52 eV in NH3 gas (as given by Jana and Herbert, 2023); C 1s at 290.84 eV in CH4 gas (as given by Wang and Chong, 2025).", "known_errors": "Our lab check was on free molecules. r²SCAN missed 90 measured shifts between two gases or two atoms of one by 0.14 eV on average, or 7% of their mean size (HSE06 by 0.16 eV, RPBE by 0.21 eV and PBEsol by 0.17 eV), and by 0.8 at most, and had the right sign in 86 of the 86 of 0.2 eV or more. That met our own marks. On the molecules by which we chose the PAW files, r²SCAN's shifts differed on average from those of all-electron PySCF, whose whole core relaxes, by 0.04 eV for N (1%; 8 molecules; 0.02 eV in the final-state part alone) and 0.05 eV for C (1%; 10 molecules; 0.03 eV in the final-state part alone). A line also depends on its structure: bonds 0.02 Å shorter moved one molecule's Hf 4f by 0.22 eV.", "lines": [{"line": "N 1s", "atom": "N1", "which_is": "N bonded to 2 H and C", "atoms_like_it_with_itself": 1, "bond_lengths_ang": {"H": [1.01, 1.01], "C": [1.39]}, "binding_energy_eV": {"r²SCAN": 405.28, "HSE06": 405.28, "RPBE": 405.2, "PBEsol": 405.31}, "shifts": [{"from": "free NH3's N bonded to 3 H", "eV": {"r²SCAN": -0.24, "HSE06": -0.24, "RPBE": -0.32, "PBEsol": -0.21}, "initial-state_part_in_r²SCAN_eV": 0.87, "final-state_part_in_r²SCAN_eV": -1.11}], "in_r²SCAN": {"bader_charge_without_and_with_the_hole_e": [-1.25, -1.22]}}, {"line": "C 1s", "atom": "C2", "which_is": "C bonded to N and 2 C", "atoms_like_it_with_itself": 1, "bond_lengths_ang": {"N": [1.39], "C": [1.4, 1.4]}, "binding_energy_eV": {"r²SCAN": 291.34, "HSE06": 291.41, "RPBE": 291.19, "PBEsol": 291.4}, "shifts": [{"from": "free CH4's C bonded to 4 H", "eV": {"r²SCAN": 0.5, "HSE06": 0.57, "RPBE": 0.35, "PBEsol": 0.56}, "initial-state_part_in_r²SCAN_eV": 1.75, "final-state_part_in_r²SCAN_eV": -1.25}], "in_r²SCAN": {"bader_charge_without_and_with_the_hole_e": [0.23, -0.84]}}, {"line": "C 1s", "atom": "C3", "which_is": "C bonded to H and 2 C", "atoms_like_it_with_itself": 2, "bond_lengths_ang": {"H": [1.08], "C": [1.39, 1.4]}, "binding_energy_eV": {"r²SCAN": 289.86, "HSE06": 289.91, "RPBE": 289.78, "PBEsol": 289.96}, "shifts": [{"from": "free CH4's C bonded to 4 H", "eV": {"r²SCAN": -0.98, "HSE06": -0.93, "RPBE": -1.07, "PBEsol": -0.88}, "initial-state_part_in_r²SCAN_eV": 0.45, "final-state_part_in_r²SCAN_eV": -1.43}], "in_r²SCAN": {"bader_charge_without_and_with_the_hole_e": [0.14, -1.23]}}, {"line": "C 1s", "atom": "C4", "which_is": "C bonded to H and 2 C", "atoms_like_it_with_itself": 2, "bond_lengths_ang": {"H": [1.08], "C": [1.39, 1.39]}, "binding_energy_eV": {"r²SCAN": 290.07, "HSE06": 290.15, "RPBE": 289.96, "PBEsol": 290.14}, "shifts": [{"from": "free CH4's C bonded to 4 H", "eV": {"r²SCAN": -0.77, "HSE06": -0.69, "RPBE": -0.88, "PBEsol": -0.7}, "initial-state_part_in_r²SCAN_eV": 0.58, "final-state_part_in_r²SCAN_eV": -1.35}], "in_r²SCAN": {"bader_charge_without_and_with_the_hole_e": [0.06, -1.23]}}, {"line": "C 1s", "atom": "C5", "which_is": "C bonded to H and 2 C", "atoms_like_it_with_itself": 1, "bond_lengths_ang": {"H": [1.08], "C": [1.39, 1.39]}, "binding_energy_eV": {"r²SCAN": 289.69, "HSE06": 289.75, "RPBE": 289.6, "PBEsol": 289.77}, "shifts": [{"from": "free CH4's C bonded to 4 H", "eV": {"r²SCAN": -1.15, "HSE06": -1.09, "RPBE": -1.24, "PBEsol": -1.07}, "initial-state_part_in_r²SCAN_eV": 0.3, "final-state_part_in_r²SCAN_eV": -1.45}], "in_r²SCAN": {"bader_charge_without_and_with_the_hole_e": [-0.18, -1.28]}}], "agreement_of_the_functionals": {"shifts_whose_sign_they_agree_on": 5, "shifts_whose_sign_they_disagree_on": 0, "their_mean_span": "0.17 eV, or 24% of the shifts' mean size"}, "structure": {"about": "In Å. The atoms with lines are numbered.", "atoms": ["N1 0.00 0.00 0.00", "C2 -1.38 0.11 -0.15", "C3 -1.99 1.36 -0.22", "C4 -3.37 1.46 -0.30", "C5 -4.17 0.33 -0.31", "C -2.18 -1.04 -0.16", "C -3.56 -0.92 -0.24", "H 0.53 0.79 -0.33", "H 0.40 -0.88 -0.29", "H -1.72 -2.01 -0.09", "H -4.17 -1.82 -0.25", "H -5.25 0.41 -0.38", "H -3.83 2.45 -0.36", "H -1.38 2.26 -0.21"]}, "run_times": ["the ground state of a molecule in VASP, in PBEsol and then RPBE and then r²SCAN and then HSE06 (14 atoms): 149 s on 16 vCPUs (AMD EPYC).", "a core hole of a molecule in VASP, in PBEsol and then RPBE and then r²SCAN and then HSE06, 5 runs (14 atoms): 128 to 187 s each on 16 vCPUs (AMD EPYC)."]}